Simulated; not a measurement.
{"formula": "As2S3", "space_group": "P2_1/c", "property": "the gap and the moments in HISS, a hybrid with two range separations", "method": {"name": "a middle-range hybrid, starting from the crystal as relaxed in r²SCAN+rVV10", "program": "dft", "run_in": "HISS", "in_general": "HISS has exact exchange only at middle range (Lucero et al., 2012). Spin–orbit coupling and zero-point motion are left out. Allowing for those, in our tests it usually beat HSE06 in main-group semiconductors above 1.5 eV (tetrahedral ones mostly within 0.3), copper and silver halides, and wide-gap ionic crystals, though there it stays too narrow. Narrower gaps were too wide, and transition-metal oxides' by up to 3 eV. The DFT code gives the levels and the moments, and our own scripts find the band edges among them.", "caveats": ["The authors of HISS fitted its three parameters partly to the band gaps of a small set of solids, and this crystal may have been among them."]}, "notes": ["The DFT code calculated the crystal as relaxed in r²SCAN+rVV10, with no atom moved, in HISS, which has exact exchange only at middle range, on PBE: at most 36%, where two electrons are 0.8 Å apart, and none where they meet or are far apart."], "structure": {"cell": {"a": 4.28, "b": 9.634, "c": 12.196, "beta": 110.06}, "sites": [["As", "4e", 0.0988, 0.3074, 0.2342], ["As", "4e", 0.3759, 0.179, 0.0129], ["S", "4e", 0.0572, 0.706, 0.1224], ["S", "4e", 0.1669, 0.1027, 0.1516], ["S", "4e", 0.3868, 0.6222, 0.9006]], "relaxed_in": "r²SCAN+rVV10", "starting_structure": "a measured one from the Crystallography Open Database"}, "values": {"band_gap_by_HISS_in_eV": 3.12, "excess_of_the_least_direct_gap_over_the_band_gap_by_HISS_in_eV": 0.19}, "notes_on_the_results": {"notes": ["Band gap (HISS): 3.12 eV, indirect, from the zone-boundary point k = (0.5, 0, 0) to a point near k = (0.07, 0.29, −0.31). The least direct gap is 3.31 eV, at Γ. r²SCAN+rVV10's own gap is 2.08 eV, and its least direct gap is 2.35 eV. Here k is in the reciprocal axes of the conventional cell."]}, "run_times": {"this_calculation": ["HISS single point with band energies (20 atoms, 24 k-points, bands at 5 k-points): 6.7 min on 16 vCPUs (Intel Xeon)."]}}